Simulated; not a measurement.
{"formula": "C12H18Cl2N2O2", "space_group": "P-1", "property": "relaxed structure and formation energy", "method": {"name": "r²SCAN+rVV10", "program": "dft", "known_error": "On molecular and organic crystals with hydrogen in our tests, none with a Hubbard U, it put 14 formation energies 0.1 eV per atom below their measured enthalpies, and made volumes 5% too small, on average. Its competing phases and elements may have used any of our builds. Put on one zero, their energies agreed within 0.13 meV per atom in nine of ten, but about one magnetic run in fifty ended in another state."}, "notes": ["The hull is built from a list of measured and predicted phases of these elements, in the same method. Most of those were relaxed by a learned potential and then loosely by DFT, which in a few left the potential's cell as it was.", "The formation energy leaves out zero-point energy, which matters with so much hydrogen.", "The cohesive energy is relative to free atoms, and not to free molecules.", "An organic compound can lie far above the hull and still keep, since its bonds change only over high barriers.", "The groups are judged by their atoms' distances, and leave out bonds to metals.", "A label such as C1 counts that element's sites, in the structure's order.", "The formation energy is relative to graphite, H₂ molecules, O₂ molecules, N₂ molecules and Cl₂ molecules.", "Our list of phases has no other structure of this formula, so none was compared.", "In a crystal of molecules, the gap in r²SCAN+rVV10 was typically 35 to 45% narrower than by G₀W₀ in our tests."], "values": {"formation_energy_eV_per_atom": -0.284, "energy_above_hull_meV_per_atom": 183, "cohesive_energy_eV_per_atom": 4.52, "band_gap_eV": 3.01, "gap_is_direct": false, "least_direct_gap_eV": 3.06, "density_g_per_cm3": 1.45, "volume_Å3_per_atom": 9.31, "magnetic_order": "none", "covalent_groups_of_non_metals_per_formula_unit": {"C12H14N2": 1, "H2O": 2}, "dimensions_of_bonding": 0, "is_polar": false, "nearest_neighbours_Å": {"H–O": 0.98, "C–H": 1.08, "C–N": 1.35, "H–Cl": 2.18}, "neighbours": {"C1": "2 H at 1.09 Å (109° apart), 1 N at 1.47 Å and 1 C at 1.53 Å (N–C–C 110°)", "C2 and C5": "1 H at 1.09 Å, 1 N at 1.35 Å and 1 C at 1.38 Å (N–C–C 120°)", "C3, C4 and C6": "1 H at 1.08 to 1.09 Å and 2 C at 1.38 to 1.39 Å (C–C–C 119 to 120°)", "H1, H2, H5, H6, H7, H8 and H9": "1 C at 1.08 to 1.09 Å", "H3 and H4": "1 O at 0.98 Å, facing 1 Cl at 2.18 to 2.20 Å (O–H···Cl 170 to 171°)", "O": "2 H at 0.98 Å (106° apart)", "N": "3 C (2 at 1.35 and 1 at 1.47 Å)", "Cl": "2 H at 2.18 and 2.20 Å (118° apart)"}, "lowest_mixture_of_other_formulas": [{"formula": "NH4Cl", "space_group": "P-43m", "share_of_atoms": 0.333, "formation_energy_eV_per_atom": -0.706, "structure_is_from": "the Materials Project"}, {"formula": "C", "share_of_atoms": 0.292}, {"formula": "CH4", "space_group": "I-43m", "share_of_atoms": 0.208, "formation_energy_eV_per_atom": -0.258, "structure_is_from": "the Materials Project"}, {"formula": "H2O", "space_group": "R-3", "share_of_atoms": 0.167, "formation_energy_eV_per_atom": -1.067, "structure_is_from": "the Materials Project"}], "energy_above_that_mixture_meV_per_atom": 183}, "measured": ["Measured at 298 K: a = 5.384 Å, b = 7.368 Å, c = 9.740 Å, α = 104.40°, β = 102.23° and γ = 97.23° (Rukiah et al., Acta Crystallographica C, 2016; COD 2020388). The relaxed volume is 6.7% smaller. In the measured cell, the relaxed fractional coordinates put every atom but H within 0.11 Å of its measured place, and every H within 0.56 Å. A measured place of H is often rough, above all where it was found with X-rays, which hardly see H and put it too near the atom that it is bonded to.", "Measured: volume 9.98 Å³/atom (298 K, diffraction)."], "structure": {"cell": {"a": 5.317, "b": 7.073, "c": 9.62, "alpha": 105.28, "beta": 101.75, "gamma": 97.45}, "sites": [["C", "2i", 0.0138, 0.3995, 0.4512], ["C", "2i", 0.1323, 0.6013, 0.8051], ["C", "2i", 0.3149, 0.6576, 0.9398], ["C", "2i", 0.3896, 0.1717, 0.1653], ["C", "2i", 0.4204, 0.7714, 0.7024], ["C", "2i", 0.4421, 0.2281, 0.0447], ["H", "2i", 0.0112, 0.7178, 0.4962], ["H", "2i", 0.0609, 0.4902, 0.2176], ["H", "2i", 0.1679, 0.1223, 0.6862], ["H", "2i", 0.1269, 0.8814, 0.3138], ["H", "2i", 0.2051, 0.4101, 0.4264], ["H", "2i", 0.2049, 0.0812, 0.1593], ["H", "2i", 0.2695, 0.6151, 0.0335], ["H", "2i", 0.2966, 0.1821, 0.9388], ["H", "2i", 0.4463, 0.812, 0.6042], ["O", "2i", 0.0202, 0.0542, 0.7121], ["N", "2i", 0.1873, 0.66, 0.6904], ["Cl", "2i", 0.462, 0.7299, 0.3341]], "relaxed_in": "r²SCAN+rVV10", "before_relaxation": {"source": "a measured one from the Crystallography Open Database", "space_group": "P-1", "cell": {"a": 5.384, "b": 7.368, "c": 9.74, "alpha": 104.4, "beta": 102.23, "gamma": 97.23}, "sites": [["C", "2i", 0.0157, 0.4052, 0.452], ["C", "2i", 0.1341, 0.6014, 0.8024], ["C", "2i", 0.3195, 0.6624, 0.933], ["C", "2i", 0.4009, 0.1748, 0.1736], ["C", "2i", 0.4073, 0.7658, 0.6956], ["C", "2i", 0.45, 0.2271, 0.0549], ["H", "2i", 0.0069, 0.6889, 0.4928], ["H", "2i", 0.022, 0.4741, 0.2055], ["H", "2i", 0.0783, 0.0765, 0.6474], ["H", "2i", 0.0995, 0.8953, 0.2844], ["H", "2i", 0.187, 0.4121, 0.4321], ["H", "2i", 0.2474, 0.0959, 0.166], ["H", "2i", 0.286, 0.6235, 0.0139], ["H", "2i", 0.3223, 0.1879, 0.9656], ["H", "2i", 0.4342, 0.8021, 0.6132], ["O", "2i", 0.0307, 0.0591, 0.7175], ["N", "2i", 0.1844, 0.6582, 0.6882], ["Cl", "2i", 0.4544, 0.7257, 0.3268]]}}, "notes_on_the_results": {"notes": ["DFT reaches this structure both by itself and after a learned potential has taken the relaxation's first steps. No distortion of lower symmetry was looked for, except any that an order of spins or orbitals brings, so the crystal may be unstable against one.", "Its volume ends 7% smaller than in the measured structure from which it began. The calculation leaves out thermal and zero-point expansion.", "The strongest bonds, judged by their lengths, form separate C₁₂H₁₄N₂ and H₂O groups and single Cl atoms, and the shortest contact between those is H–Cl at 2.18 Å. Between atoms other than H it is O–N at 3.00 Å.", "No moments survive from a start with parallel spins.", "The band gap is indirect, from the zone-boundary point k = (0, 0.5, −0.5) to the zone-boundary point k = (0, 0.5, 0). The least direct gap lies at the zone-boundary point k = (0, 0.5, 0). Here k is in the reciprocal axes of the conventional cell."]}, "run_times": {"relaxation_and_ground_state": ["The learned potential PET-MAD, first guess at the structure, which DFT may not use (36 atoms): 22 s on 4 vCPUs (AMD EPYC).", "r²SCAN+rVV10 single point, 2 runs (36 atoms, 30 k-points, spin-polarised): 10 to 13 s each on 16 vCPUs (AMD EPYC).", "r²SCAN+rVV10 relaxation, 4 runs (36 atoms): from 16 s (16 k-points, 10 steps) to 21 s (30 k-points, 13 steps) on 16 vCPUs (AMD EPYC), summing to 69 s.", "r²SCAN+rVV10 single point with band energies, 3 runs (36 atoms, 30 k-points): from 8 s (bands at 15 k-points) to 12 s (bands at 114 k-points) on 16 vCPUs (AMD EPYC), summing to 29 s.", "Together these used 34 vCPU-minutes."]}}